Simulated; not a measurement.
{"formula": "RuSb2Te", "space_group": "Immm", "property": "Mössbauer parameters", "of": {"nucleus": "121Sb"}, "method": {"name": "r²SCAN+rVV10", "program": "dft", "known_error": "In our tests its isomer shifts missed 16 measured ones by 0.5 mm/s on average, and its quadrupole couplings missed 83 measured ones of various elements, three of them Sb's, by 10% in the median."}, "notes": ["The parameters are for atoms at rest. Velocities are for the γ ray of 37.13 keV. The coupling is eQVzz, for the ground level's tabulated quadrupole moment Q of −543 mb (Stone, IAEA, INDC(NDS)-0833, 2021). A site's number counts its element's sites in the structure's order.", "The isomer shift is against InSb, from the density at the nucleus by a straight line that is fitted to the measured shifts of 16 sites. In our tests that line put InSb itself at +0.47 mm/s, and not at zero. How well it ranks similar crystals hasn't been tested.", "Spin–orbit coupling is left out, which can move the gradients at and beside Sb and Te. In our tests it moved some heavy elements' by next to nothing, and Bi's in Bi₂Se₃ by over half.", "Where the asymmetry is near 1, the signs and Vzz's axis say little."], "caution": "The crystal's structure or ground state is in some doubt; see the notes after the results.", "values": {"sites": {"Sb1": {"isomer_shift_mm_per_s": -0.3, "quadrupole_coupling_mm_per_s": 6.84, "Vzz_1e21_V_per_m2": -15.6, "asymmetry": 0.75, "Vzz_axis": "along b"}, "Sb2": {"isomer_shift_mm_per_s": -0.31, "quadrupole_coupling_mm_per_s": 7.26, "Vzz_1e21_V_per_m2": -16.6, "asymmetry": 0.81, "Vzz_axis": "along c"}}, "mean_isomer_shift_mm_per_s": -0.3}, "structure": {"cell": {"a": 9.224, "b": 9.344, "c": 9.351}, "sites": [["Ru", "8k", 0.25, 0.25, 0.25], ["Sb", "8m", 0.1541, 0, 0.158], ["Sb", "8n", 0.1601, 0.3467, 0], ["Te", "8l", 0, 0.3254, 0.3422]], "relaxed_in": "r²SCAN+rVV10", "starting_structure": "a calculated one from the Alexandria database"}, "ground_state": {"method": "r²SCAN+rVV10", "program": "dft", "energy_above_hull_meV_per_atom": 55, "magnetic_order": "none"}, "notes_on_the_results": {"notes": ["By Löwdin's projections, Sb1's valence shell holds 1.66 s and 3.27 p electrons, of which the p orbital along the axis of Vzz holds 1.18 electrons, and the two across it 1.04 each on average; Sb2's valence shell holds 1.66 s and 3.27 p electrons, of which the p orbital along the axis of Vzz holds 1.19 electrons, and the two across it 1.04 each on average. These counts move charge from anions to cations, so they compare only between sites with like neighbours, and to about 0.03 electron. In our tests an imbalance of under 0.2 electron followed the gradient poorly. In a few test crystals an s electron was worth about −19 mm/s of shift, and a p electron +1.", "The remaining notes are on the crystal's structure and ground state.", "The crystal lies 55 meV per atom above another structure of this formula, one from our own calculations in space group P-1.", "The ground state's bands, in r²SCAN+rVV10, touch or overlap only slightly, and that functional can close a real gap."]}, "run_times": {"this_property": ["r²SCAN+rVV10 single point with electric field gradients, 2 runs (16 atoms): 19 s (500 k-points) and 21 s (6×6×6 k-mesh) on 16 vCPUs (AMD EPYC).", "r²SCAN+rVV10 single point (16 atoms, 6×6×6 k-mesh): 24 s on 16 vCPUs (AMD EPYC).", "Together these used 17 vCPU-minutes."]}}